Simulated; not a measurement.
{"material": "amorphous Dy₀.₈Si₀.₂O₁.₆ on InP", "family": "amorphous insulators on silicon, germanium and other cubic channels", "design": {"channel": "InP", "host": "Dy", "guest": "Si", "share": 0.2, "nitrogen": 0}, "what": "one cell of amorphous Dy₀.₈Si₀.₂O₁.₆", "formula": "Dy32O64Si8", "method": "Quenched from the melt with the learned potential PET-MAD, which also gave the vibrations, and relaxed with its cell in r²SCAN (our DFT code). The gap with vibrations is from one snapshot, so its difference from the gap at rest is noisy. A gap is at Γ. It passes over one filled level for every 20 anions, and up to as many empty ones that are spread over fewer than ten atoms. The optical permittivity is from r²SCAN in VASP.", "check_against_measurements": {"summary": "This method failed its check, against internal photoemission from one group on 12 channels and photoemission from seven groups on silicon. Between channels, a change in the insulator's conduction edge over the channel's valence edge was 0.68 eV off (root mean square), where 0.5 was allowed and predicting no change gives 0.70. A change of insulator was 0.69 eV off for electrons, against 0.64, and 0.87 for holes, against 0.92. Without silica, both were about twice as far off as predicting no change. Against internal photoemission, the conduction edges of insulators other than silica lay 0.5 eV too low on silicon, on average, and 0.5 eV too high on germanium. Barriers for holes were 0.7 eV too high on average, and Al₂O₃'s and HfO₂'s on silicon 0.9 to 2.3 eV too high. Nine of the alloy channels weren't compared, SiGe among them. The channel's gap, which the barrier for electrons subtracts, is unchecked, as are the density, the permittivity and the bonds.", "properties": {}}, "known_limit": "Where our DFT code holds a lanthanide's 4f shell in the core, it uses pslibrary's PAW files with an added f projector. That projector was set by agreement with VASP, so a repeat in VASP isn't wholly independent.", "caveats": ["The learned potential treated Dy as Y. DFT has Dy with its 4f shell in the core, so the edges leave out any 4f levels.", "By our own rule, a cell is partly crystallised if its cations' strongest Bragg peak is over half a perfect crystal's. Glassy ones have 0.15 to 0.4 of it, and some lie between.", "The hybrid's gaps of these glasses can miss those of real films by about 2 eV either way. Silica's is 9.9 eV against a measured 8.9 (Afanas'ev and Stesmans, 2000)."], "quench_ps": 13.8, "partly_crystallised": false, "density_g_cm3": 7.283, "optical_permittivity_zz": 3.497, "gap_ev": {"r2scan": 4.286, "hse06": 5.302, "dielectric_dependent_pbe0": 6.366, "dielectric_dependent_pbe0_with_vibrations": 6.129}, "cations": {"Dy": {"anions_around": 6.406, "median_bond_angstrom": 2.303}, "Si": {"anions_around": 4.0, "median_bond_angstrom": 1.634}}, "largest_force_left_ev_angstrom": 0.054, "structure_from_learned_potential": {"lattice_angstrom": [[11.426, 0.0, 0.0], [0.0, 11.426, 0.0], [0.0, 0.0, 11.426]], "sites_fractional": [["Dy", 0.1964, 0.9753, 0.0135], ["Dy", 0.1514, 0.4309, 0.0276], ["O", 0.6343, 0.6003, 0.1472], ["Si", 0.6751, 0.0461, 0.0832], ["O", 0.1047, 0.496, 0.5058], ["O", 0.9361, 0.1198, 0.7923], ["O", 0.8605, 0.7263, 0.0166], ["Dy", 0.6987, 0.8183, 0.9525], ["O", 0.0439, 0.8951, 0.8251], ["Si", 0.6499, 0.8485, 0.4212], ["Dy", 0.3992, 0.2459, 0.0129], ["O", 0.0913, 0.5406, 0.1692], ["Si", 0.0025, 0.7222, 0.3882], ["Dy", 0.267, 0.6247, 0.4947], ["Dy", 0.317, 0.1342, 0.5047], ["Dy", 0.9202, 0.5552, 0.5746], ["O", 0.0783, 0.019, 0.1707], ["O", 0.1547, 0.3474, 0.3395], ["O", 0.1435, 0.7138, 0.3556], ["O", 0.6401, 0.4432, 0.6794], ["O", 0.7976, 0.3374, 0.9365], ["Dy", 0.3876, 0.3983, 0.2687], ["Dy", 0.2123, 0.6846, 0.1513], ["O", 0.551, 0.8306, 0.8109], ["Dy", 0.9303, 0.1965, 0.9939], ["O", 0.4715, 0.0143, 0.6062], ["O", 0.7765, 0.1456, 0.1056], ["Dy", 0.1934, 0.2014, 0.7835], ["Si", 0.8114, 0.2929, 0.4498], ["O", 0.0266, 0.3046, 0.1234], ["O", 0.5675, 0.1088, 0.1558], ["O", 0.3435, 0.8934, 0.8957], ["O", 0.6592, 0.6051, 0.9024], ["O", 0.4065, 0.6961, 0.3979], ["Dy", 0.5061, 0.038, 0.7953], ["O", 0.968, 0.9667, 0.5827], ["Dy", 0.6082, 0.6285, 0.7185], ["Dy", 0.4989, 0.732, 0.2319], ["O", 0.9256, 0.4123, 0.7119], ["O", 0.4182, 0.6607, 0.869], ["O", 0.3692, 0.1647, 0.84], ["O", 0.4103, 0.5598, 0.6426], ["Dy", 0.0127, 0.1416, 0.5365], ["Dy", 0.1558, 0.9224, 0.3194], ["O", 0.816, 0.9021, 0.7918], ["O", 0.8054, 0.435, 0.4607], ["O", 0.3184, 0.4335, 0.4577], ["Dy", 0.7156, 0.5557, 0.3167], ["O", 0.1347, 0.3916, 0.8217], ["O", 0.2748, 0.3308, 0.1271], ["O", 0.5364, 0.9029, 0.3531], ["O", 0.3057, 0.8603, 0.1933], ["O", 0.1265, 0.1483, 0.9473], ["Dy", 0.4168, 0.0253, 0.2474], ["O", 0.9666, 0.8405, 0.32], ["Dy", 0.4234, 0.8485, 0.5264], ["Dy", 0.7937, 0.5237, 0.0154], ["O", 0.3587, 0.1957, 0.3189], ["O", 0.0663, 0.596, 0.7395], ["O", 0.1925, 0.6161, 0.9598], ["Dy", 0.2873, 0.547, 0.7974], ["O", 0.3608, 0.4237, 0.9205], ["O", 0.5213, 0.3616, 0.112], ["Dy", 0.823, 0.8453, 0.6074], ["O", 0.5092, 0.7827, 0.0325], ["O", 0.6407, 0.1524, 0.7275], ["O", 0.9216, 0.608, 0.3622], ["O", 0.5582, 0.4503, 0.3565], ["O", 0.8139, 0.2233, 0.5746], ["Dy", 0.1247, 0.8883, 0.6516], ["Dy", 0.0274, 0.7089, 0.918], ["Dy", 0.9218, 0.888, 0.138], ["Si", 0.1836, 0.3828, 0.4725], ["O", 0.1848, 0.0656, 0.6491], ["O", 0.6134, 0.7871, 0.5486], ["O", 0.7914, 0.6636, 0.6614], ["O", 0.91, 0.9961, 0.9781], ["O", 0.3792, 0.5828, 0.1679], ["O", 0.9352, 0.2618, 0.3891], ["O", 0.1758, 0.2799, 0.5702], ["O", 0.6903, 0.7448, 0.3353], ["O", 0.9708, 0.5119, 0.9263], ["Dy", 0.985, 0.4272, 0.2755], ["Dy", 0.6721, 0.2822, 0.1981], ["Dy", 0.5059, 0.4194, 0.5413], ["Si", 0.4445, 0.7958, 0.9043], ["O", 0.318, 0.9635, 0.4171], ["O", 0.0893, 0.8104, 0.0659], ["O", 0.6979, 0.2375, 0.3838], ["O", 0.1315, 0.0971, 0.3974], ["O", 0.312, 0.0944, 0.1039], ["O", 0.2675, 0.7725, 0.6118], ["Dy", 0.6268, 0.1216, 0.5423], ["Dy", 0.1664, 0.1923, 0.2188], ["O", 0.7234, 0.9186, 0.127], ["O", 0.4767, 0.2396, 0.538], ["Dy", 0.7547, 0.3045, 0.7516], ["Si", 0.9254, 0.9842, 0.837], ["Dy", 0.4962, 0.5426, 0.0161], ["Si", 0.0194, 0.4729, 0.7973], ["O", 0.992, 0.7397, 0.5312], ["O", 0.6287, 0.0188, 0.9521], ["O", 0.8034, 0.4309, 0.1944], ["O", 0.7328, 0.9542, 0.4669]]}, "structure_after_r2scan": {"lattice_angstrom": [[11.179, 0.02, 0.158], [0.02, 11.387, 0.1], [0.158, 0.1, 11.553]], "sites_fractional": [["Dy", 0.1945, 0.9784, 0.0181], ["Dy", 0.1549, 0.4332, 0.0251], ["O", 0.6324, 0.6053, 0.147], ["Si", 0.6699, 0.0498, 0.0815], ["O", 0.0997, 0.4953, 0.5049], ["O", 0.9355, 0.1212, 0.7886], ["O", 0.8579, 0.7266, 0.0166], ["Dy", 0.6982, 0.8223, 0.9511], ["O", 0.0456, 0.8985, 0.8282], ["Si", 0.6595, 0.8516, 0.4143], ["Dy", 0.4051, 0.245, 0.018], ["O", 0.0888, 0.5428, 0.1643], ["Si", 0.9981, 0.7157, 0.3849], ["Dy", 0.267, 0.6251, 0.4948], ["Dy", 0.3196, 0.1337, 0.505], ["Dy", 0.9094, 0.5484, 0.5724], ["O", 0.0689, 0.0195, 0.1749], ["O", 0.1631, 0.355, 0.3362], ["O", 0.1433, 0.7092, 0.3543], ["O", 0.6453, 0.4374, 0.6787], ["O", 0.798, 0.3357, 0.9364], ["Dy", 0.3812, 0.4003, 0.2692], ["Dy", 0.21, 0.6887, 0.1513], ["O", 0.5538, 0.8356, 0.811], ["Dy", 0.9276, 0.198, 0.9975], ["O", 0.4708, 0.0124, 0.6077], ["O", 0.775, 0.1436, 0.1135], ["Dy", 0.1958, 0.2036, 0.7869], ["Si", 0.8135, 0.29, 0.4497], ["O", 0.0249, 0.306, 0.1234], ["O", 0.5573, 0.1169, 0.1479], ["O", 0.336, 0.89, 0.8935], ["O", 0.6572, 0.6002, 0.905], ["O", 0.4142, 0.6946, 0.3978], ["Dy", 0.5053, 0.0371, 0.7955], ["O", 0.9824, 0.9583, 0.5765], ["Dy", 0.6049, 0.6195, 0.7247], ["Dy", 0.5013, 0.7385, 0.2286], ["O", 0.9283, 0.4154, 0.7148], ["O", 0.4235, 0.6599, 0.8579], ["O", 0.3697, 0.1636, 0.8485], ["O", 0.4154, 0.5546, 0.6411], ["Dy", 0.0157, 0.141, 0.5417], ["Dy", 0.1478, 0.9238, 0.3252], ["O", 0.8165, 0.902, 0.7896], ["O", 0.7969, 0.4319, 0.4592], ["O", 0.3216, 0.4346, 0.4603], ["Dy", 0.7131, 0.557, 0.3118], ["O", 0.1376, 0.3925, 0.8229], ["O", 0.2749, 0.3309, 0.1276], ["O", 0.5413, 0.9094, 0.3541], ["O", 0.3018, 0.8644, 0.1983], ["O", 0.122, 0.1471, 0.9476], ["Dy", 0.4133, 0.0265, 0.251], ["O", 0.9624, 0.8354, 0.3172], ["Dy", 0.4293, 0.8464, 0.5255], ["Dy", 0.7916, 0.5226, 0.0164], ["O", 0.3654, 0.1977, 0.3208], ["O", 0.0771, 0.5993, 0.7413], ["O", 0.1989, 0.6214, 0.9617], ["Dy", 0.288, 0.548, 0.7937], ["O", 0.3598, 0.4244, 0.9223], ["O", 0.5225, 0.3683, 0.1101], ["Dy", 0.8251, 0.842, 0.6065], ["O", 0.5009, 0.7771, 0.0271], ["O", 0.6439, 0.1476, 0.7255], ["O", 0.917, 0.6023, 0.3568], ["O", 0.5618, 0.4365, 0.3468], ["O", 0.8193, 0.2221, 0.5751], ["Dy", 0.1364, 0.8926, 0.6601], ["Dy", 0.0302, 0.7122, 0.9193], ["Dy", 0.914, 0.8883, 0.14], ["Si", 0.183, 0.3843, 0.471], ["O", 0.189, 0.0703, 0.6535], ["O", 0.6228, 0.7867, 0.5409], ["O", 0.7893, 0.662, 0.6679], ["O", 0.9005, 0.9959, 0.9767], ["O", 0.377, 0.5864, 0.173], ["O", 0.9422, 0.2636, 0.3892], ["O", 0.1736, 0.278, 0.5657], ["O", 0.6958, 0.7491, 0.326], ["O", 0.9717, 0.5154, 0.9254], ["Dy", 0.9839, 0.428, 0.2737], ["Dy", 0.6648, 0.2845, 0.2075], ["Dy", 0.5139, 0.4176, 0.5366], ["Si", 0.4418, 0.7941, 0.8993], ["O", 0.3146, 0.9597, 0.4233], ["O", 0.0853, 0.8139, 0.0658], ["O", 0.7012, 0.2298, 0.3877], ["O", 0.1333, 0.1002, 0.3967], ["O", 0.3056, 0.0973, 0.1107], ["O", 0.2727, 0.7667, 0.6145], ["Dy", 0.6304, 0.1173, 0.5442], ["Dy", 0.16, 0.1938, 0.2208], ["O", 0.7083, 0.9177, 0.1259], ["O", 0.479, 0.239, 0.5428], ["Dy", 0.7588, 0.2982, 0.7541], ["Si", 0.9231, 0.986, 0.8374], ["Dy", 0.4909, 0.5465, 0.018], ["Si", 0.0221, 0.477, 0.7971], ["O", 0.9809, 0.7294, 0.5252], ["O", 0.6288, 0.0261, 0.9506], ["O", 0.8006, 0.4297, 0.1939], ["O", 0.7442, 0.955, 0.4613]]}, "run_times": ["r²SCAN and HSE06 on the channel's crystal in our DFT code (8 atoms): 28 s on 16 vCPUs (AMD EPYC).", "melt, quench and vibrations of the glass with PET-MAD, 6 runs (104 atoms): 2,718 to 3,386 s each on 4 vCPUs (AMD EPYC).", "r²SCAN relaxation of the glass in our DFT code, 6 runs (104 atoms): 102 to 587 s each on 16 vCPUs (AMD EPYC, Intel Xeon).", "levels of the glass in our DFT code, once with HSE06 and twice with dielectric-dependent PBE0, 6 runs (104 atoms): 257 to 673 s each on 16 vCPUs (AMD EPYC, Intel Xeon).", "melt and quench of the insulator on the channel with PET-MAD, 10 runs (243 atoms): 909 to 1,371 s each on 16 vCPUs (AMD EPYC, Intel Xeon).", "r²SCAN relaxation of the stack in our DFT code, 10 runs (243 atoms): 251 to 944 s each on 16 vCPUs (AMD EPYC, Intel Xeon)."]}